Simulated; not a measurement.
{"material": "Two layers of MoSi₂N₄, parallel, at +2% biaxial strain", "series": ["Two layers of MoSi₂N₄, parallel: the biaxial strain changes"], "method": "Plane-wave PAW DFT in VASP, with static nuclei and a dipole correction, for a free-standing stack. It's relaxed in r²SCAN+rVV10 at 550 eV and 15×15 k-points, and again in each of rev-vdW-DF2, optB86b-vdW and LDA, on that method's own lattice. The lattice is the lone layer's, with the stated strain (positive is tensile). HSE06-D3(BJ) gives single points on the r²SCAN+rVV10 structures, at 450 eV and 6×6 k-points. Levels are generalised Kohn–Sham ones, on the mesh and the lines of symmetry, or for HSE06 on its mesh and at the main method's edges and valleys. Spin–orbit coupling is left out unless it's named, and starts with spin were tried in r²SCAN+rVV10. Each layer's type of structure is assumed, and it may never have been made in that form. The whole upper layer is shifted along the cell's long diagonal, and at each shift only its mean place in the plane is held. Each stacking keeps its symmetry, which in the hollows is threefold. Barriers and stresses are read from a Fourier series through those energies and slopes. Real bilayers switch by moving their walls, so the barrier gives no coercive field. The FFT grids are set by hand, so that compared runs share them, and VASP warns wherever one is under its accurate size.", "definitions": "In the eclipsed stacking the facing anions lie over each other, and the hollow ones are a third and two thirds of the cell's long diagonal from it. A stacking's letters are its planes' sites from the bottom, with capitals for the anions and a space between layers. Two layers are parallel if the sites run the same way from the first plane of each to its second. The binding energy is against the layers alone on the same lattice, per area of one interface, and a spacing is between the facing planes of atoms. The potential's step is the electrostatic potential in the vacuum above less that below, and so is positive where the dipole points up. An electron's vacuum level is that much higher below than above. The polarisation is the dipole per area, which is ε₀ times the step. The moved electrons are those that cross the middle of a gap as the layers are put together.", "known_errors": ["Against measurements, r²SCAN+rVV10's mean absolute error, as a share of their mean, is 16% for the steps of BN's and four dichalcogenides' parallel stacks of 2 to 6 layers (chiefly Wang et al., arXiv:2108.07659, and Cao et al., arXiv:2407.20303; 14 values, mostly too low; 18% in changes between like cases, with 13 of 16 the right way; mark met); 2.8% for a BN bilayer's steps up to 1.7 GPa (arXiv:2609.30491; 5 values, mostly too high; 13% in changes between like cases, with 10 of 10 the right way; mark met); 6% for the splittings at K between the layers of WSe₂ (2 values; 36% in changes between like cases, with 1 of 1 the right way; mark met); 7% for bilayers' shear modes (10 values, mostly too low; 29% in changes between like cases, with 4 of 4 the right way; mark met); 6% for their breathing modes (7 values, mostly too low; 48% in changes between like cases, with 5 of 5 the right way; mark met); 51% for a shear wall's width in WS₂ (Weston et al., arXiv:1911.12664, who don't define it; 1 value, too high; mark missed); 0.3% for hexagonal layers' lattice constants, against their bulk crystals' (11 values, mostly too high; 2.2% in changes between like cases, with 53 of 53 the right way; mark met); 1.6% for the distances between layers' middles, against their bulk crystals' (13 values, mostly too high; 3.4% in changes between like cases, with 67 of 67 the right way; mark met). The marks are our own, and were set beforehand.", "Barriers and binding energies weren't checked against measurements. In an early sample of these bilayers, the bridge's energy differs from the RPA's by 6% (40 cases, and 30% at worst) in r²SCAN+rVV10, and by 77% (40 cases, mostly above, and 124% at worst) in HSE06-D3(BJ). Neither the RPA nor HSE06-D3(BJ) has its own spacings, on which that energy depends steeply.", "The LDA has no long-range dispersion. Its binding energies in an early sample of bilayers differ from r²SCAN+rVV10's by 34% (144 cases, mostly below, and 50% at worst).", "In an early sample, Quantum ESPRESSO differs from VASP by 7% (47 cases, mostly below, and at worst −9.9 against +1.9 mV) in the step, and 11% (56 cases, mostly below, and 18% at worst) in the bridge's energy. Each such percentage is the sum of the differences' sizes over the sum of the values'. A later case can differ by more than the sample's worst.", "A Janus layer's own step differs between the codes through Quantum ESPRESSO's potentials, which were made for PBE. In one MoSSe layer its step is 11% under VASP's with PseudoDojo's and 5% over with SG15's, while harder potentials move VASP's by under 2%.", "Band edges and gaps weren't checked against measurements. These methods' gaps, HSE06's included, are usually under a free layer's quasiparticle gap."], "layers_from_the_bottom": [{"layer": "MoSi₂N₄", "structure": "of MoSi₂N₄'s type", "r²SCAN+rVV10": {"own_lattice_constant_A": 2.891, "strain_percent": 2.0, "size_of_its_own_step_V": 0.0}}], "symmetry": "The two hollow stackings are each other's mirror images, with the same energy and opposite dipoles. So only the first is listed, and the bridge and the eclipsed stacking have no vertical dipole.", "lattice_constant_A": {"r²SCAN+rVV10": 2.949, "rev-vdW-DF2": 2.962, "optB86b-vdW": 2.961, "LDA": 2.936}, "binding_energy_in_the_lower_hollow_meV_per_A2": {"r²SCAN+rVV10": 26.55, "LDA": 9.65}, "stackings": {"first hollow": {"sites": "AbBcBbA BcCaCcB", "spacing_A": {"r²SCAN+rVV10": 2.987, "rev-vdW-DF2": 2.987, "optB86b-vdW": 2.976, "LDA": 2.976}, "potential's_step_mV": {"r²SCAN+rVV10": 161.3, "rev-vdW-DF2": 169.4, "optB86b-vdW": 172.9, "LDA": 175.8, "HSE06-D3(BJ)": 156.9}, "upward_force_left_on_the_upper_layer_eV_per_A_per_cell": {"HSE06-D3(BJ)": -0.068}, "electrons_moved_up_1e12_per_cm2": {"r²SCAN+rVV10": [-3.31]}, "rise_of_the_mean_potential_at_the_atoms_between_the_layers_mV": {"r²SCAN+rVV10": 157.8, "rev-vdW-DF2": 165.8, "rev-vdW-DF2 with spin–orbit coupling": 165.9, "optB86b-vdW": 169.0, "LDA": 171.4, "HSE06": 153.3}, "shear_mode_of_rigid_layers_per_cm": {"r²SCAN+rVV10": 19.6, "rev-vdW-DF2": 18.8, "optB86b-vdW": 19.0, "LDA": 18.3}, "breathing_mode_of_rigid_layers_per_cm": {"r²SCAN+rVV10": 34.1, "rev-vdW-DF2": 32.7, "optB86b-vdW": 33.2, "LDA": 28.8}, "gap_eV": {"r²SCAN+rVV10": 1.293, "rev-vdW-DF2": 1.151, "rev-vdW-DF2 with spin–orbit coupling": 1.147, "optB86b-vdW": 1.148, "LDA": 1.111, "HSE06": 1.738}, "valence_and_conduction_edges_against_the_vacuum_above_eV": {"r²SCAN+rVV10": [-5.123, -3.83], "rev-vdW-DF2": [-5.233, -4.082], "rev-vdW-DF2 with spin–orbit coupling": [-5.234, -4.087], "optB86b-vdW": [-5.189, -4.041], "LDA": [-5.182, -4.07], "HSE06": [-5.524, -3.786]}, "their_places": {"r²SCAN+rVV10": ["Γ, with 95% and 5% on the layers from the bottom", "K, with 0% and 100% on the layers from the bottom"], "rev-vdW-DF2 with spin–orbit coupling": ["Γ, with 95% and 5% on the layers from the bottom", "K, with 0% and 100% on the layers from the bottom"], "HSE06": ["Γ, with 95% and 5% on the layers from the bottom", "K, with 0% and 100% on the layers from the bottom"]}}, "bridge": {"sites": "midway between the hollows", "energy_over_the_first_hollow_meV_per_cell": {"r²SCAN+rVV10": 14.57, "LDA": 12.08, "HSE06-D3(BJ)": 19.88}, "spacing_A": {"r²SCAN+rVV10": 3.079, "LDA": 3.09}, "upward_force_left_on_the_upper_layer_eV_per_A_per_cell": {"HSE06-D3(BJ)": -0.065}}, "eclipsed": {"sites": "AbBcBbA AbBcBbA", "energy_over_the_first_hollow_meV_per_cell": {"r²SCAN+rVV10": 71.31, "rev-vdW-DF2": 64.13, "optB86b-vdW": 65.99, "LDA": 48.56, "HSE06-D3(BJ)": 96.74}, "spacing_A": {"r²SCAN+rVV10": 3.528, "rev-vdW-DF2": 3.517, "optB86b-vdW": 3.498, "LDA": 3.663}, "upward_force_left_on_the_upper_layer_eV_per_A_per_cell": {"HSE06-D3(BJ)": -0.053}}}, "sliding_between_the_hollows": {"change_in_the_step_from_the_first_to_the_second_mV": {"r²SCAN+rVV10": -322.6, "rev-vdW-DF2": -338.7, "optB86b-vdW": -345.9, "LDA": -351.6, "HSE06-D3(BJ)": -313.8}, "half_the_change_in_polarisation_pC_per_m": {"r²SCAN+rVV10": 1.428, "rev-vdW-DF2": 1.5, "optB86b-vdW": 1.531, "LDA": 1.557, "HSE06-D3(BJ)": 1.389}, "methods_agree_on_that_change's_sign": "yes", "barrier_from_the_lower_hollow_meV_per_cell": {"r²SCAN+rVV10": 14.57, "LDA": 12.08}, "barrier_from_the_lower_hollow_meV_per_A2": {"r²SCAN+rVV10": 1.935, "LDA": 1.618}, "largest_shear_stress_out_of_the_lower_hollow_MPa": {"r²SCAN+rVV10": 569.0, "rev-vdW-DF2": 518.0, "optB86b-vdW": 529.0, "LDA": 481.0}}, "lone_wall_between_opposite_domains": {"model": "These are worked out from each method's sliding curve and the layer's stiffness, by the continuum Frenkel–Kontorova model of two flat sheets that share the strain, and not from a cell with a wall in it. A shear wall runs along the slip, and a tensile one across it. The width is the slip over its steepest gradient.", "layer's_C11_and_C12_N_per_m": {"r²SCAN+rVV10": [508.8, 127.8], "rev-vdW-DF2": [475.3, 120.3], "optB86b-vdW": [475.8, 121.1], "LDA": [496.3, 132.5]}, "shear_wall's_energy_eV_per_nm": {"r²SCAN+rVV10": 1.704, "rev-vdW-DF2": 1.585, "optB86b-vdW": 1.6, "LDA": 1.531}, "shear_wall's_width_nm": {"r²SCAN+rVV10": 6.67, "rev-vdW-DF2": 6.77, "optB86b-vdW": 6.69, "LDA": 7.1}, "tensile_wall's_energy_eV_per_nm": {"r²SCAN+rVV10": 2.785, "rev-vdW-DF2": 2.594, "optB86b-vdW": 2.622, "LDA": 2.529}, "tensile_wall's_width_nm": {"r²SCAN+rVV10": 10.9, "rev-vdW-DF2": 11.08, "optB86b-vdW": 10.96, "LDA": 11.73}}, "r²SCAN+rVV10_along_the_long_diagonal": {"shift_from_the_eclipsed_stacking_A": [0.0, 0.851, 1.702, 2.128, 2.554], "energy_meV_per_cell": [71.31, 43.0, 0.0, 8.04, 14.57], "spacing_A": [3.528, 3.272, 2.987, 3.034, 3.079], "potential's_step_mV": [0.0, 30.5, 161.3, 106.9, 0.0]}, "r²SCAN+rVV10_structure_in_the_first_hollow": {"cell_A": [[2.5537, -1.4744, 0.0], [2.5537, 1.4744, 0.0], [0.0, 0.0, 31.0]], "fractional_positions": {"N": "0.0000 0.0000 0.2299; 0.3333 0.3333 0.3012; 0.3333 0.3333 0.3806; 0.0000 0.0000 0.4518; 0.3333 0.3333 0.5482; 0.6667 0.6667 0.6194; 0.6667 0.6667 0.6988; 0.3333 0.3333 0.7701", "Si": "0.3333 0.3333 0.2451; 0.3333 0.3333 0.4366; 0.6667 0.6667 0.5634; 0.6667 0.6667 0.7549", "Mo": "0.6667 0.6667 0.3409; 0.0000 0.0000 0.6591"}}, "run_times": ["r²SCAN+rVV10 relaxation in VASP, 8 runs (7 to 14 atoms): 117 to 1,060 s each on 16 vCPUs (AMD EPYC).", "r²SCAN+rVV10 relaxation in VASP, 4 runs (14 atoms): 711 to 1,343 s each on 32 vCPUs (AMD EPYC, Intel Xeon).", "r²SCAN+rVV10 single point and bands in VASP (14 atoms): 387 s on 32 vCPUs (AMD EPYC).", "r²SCAN+rVV10 single points in VASP (14 atoms): 1,013 s on 16 vCPUs (Intel Xeon).", "rev-vdW-DF2 relaxation in VASP, 3 runs (7 atoms): 72 to 238 s each on 8 vCPUs (AMD EPYC, Intel Xeon).", "rev-vdW-DF2 relaxation in VASP, 7 runs (7 to 14 atoms): 276 to 1,547 s each on 16 vCPUs (AMD EPYC, Intel Xeon).", "rev-vdW-DF2 single point and bands in VASP (14 atoms): 198 s on 32 vCPUs (AMD EPYC).", "rev-vdW-DF2 single point and bands with spin–orbit coupling in VASP (14 atoms): 813 s on 32 vCPUs (AMD EPYC).", "rev-vdW-DF2 single points in VASP (14 atoms): 680 s on 16 vCPUs (AMD EPYC).", "optB86b-vdW relaxation in VASP, 3 runs (7 atoms): 117 to 247 s each on 8 vCPUs (AMD EPYC).", "optB86b-vdW relaxation in VASP, 7 runs (7 to 14 atoms): 174 to 944 s each on 16 vCPUs (AMD EPYC, Intel Xeon).", "optB86b-vdW single point and bands in VASP (14 atoms): 160 s on 32 vCPUs (AMD EPYC).", "optB86b-vdW single points in VASP (14 atoms): 452 s on 16 vCPUs (Intel Xeon).", "LDA relaxation in VASP, 3 runs (7 atoms): 75 to 139 s each on 8 vCPUs (AMD EPYC).", "LDA relaxation in VASP, 7 runs (7 to 14 atoms): 125 to 1,481 s each on 16 vCPUs (AMD EPYC).", "LDA single point and bands in VASP (14 atoms): 79 s on 32 vCPUs (AMD EPYC).", "LDA single points in VASP (14 atoms): 412 s on 16 vCPUs (Intel Xeon).", "HSE06-D3(BJ) single point in VASP, 3 runs (14 atoms): 663 to 1,440 s each on 32 vCPUs (AMD EPYC, Intel Xeon).", "r²SCAN+rVV10 single points with spin in VASP (14 atoms): 1,110 s on 16 vCPUs (AMD EPYC).", "r²SCAN+rVV10 single points of the layers, together and alone, in VASP (14 atoms): 347 s on 16 vCPUs (AMD EPYC)."]}